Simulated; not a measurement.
{"formula": "C8H6F8N4O8", "space_group": "P2_1/c", "property": "orbital make-up of the electronic states", "method": {"name": "r²SCAN+rVV10, with Löwdin's projections of the states", "program": "our DFT code", "known_error": "In our tests on 61 crystals, our DFT code and VASP agreed within 0.05 eV on a centre and 1 point on a share nine times in ten, but another choice of orbitals often changes a share by 10 to 60% of itself, and typically moves a centre by 0.1 eV, or by 0.3 for an early metal's d and 0.7 for a metal's p."}, "notes": ["Our DFT code projects the states on free atoms' orbitals, made orthogonal by Löwdin's method, and our own script averages over energy, so counts and shares are approximate.", "A shell's centre is the mean energy of the middle 80% of its filled states, over all its element's atoms, and its marks are the means around their 10% and 90% points. Its count includes its share of the bonds, so a formally empty shell has one too.", "What a shell has below the lowest energy that is counted, as in the 2s bands of N, O and F, is left out, so its count can be short.", "Energies are from the valence-band top, and states are counted down to −12 eV. A shell may have gaps between its marks, so its centre is a mean and needn't be a level. Weight in a distant band can pull a mark far out, and the centre too.", "The shares of the highest filled and the lowest empty state are means over any states that are degenerate with them. Those within 0.3 eV can differ, since a flatter band nearby can outweigh that state.", "The rest of the states lies in shells that aren't named, such as most elements' outer s, or in no orbital, as between the atoms.", "The remaining notes are on the crystal's structure and ground state.", "In a crystal of molecules, the gap in r²SCAN+rVV10 was typically 35 to 45% narrower than by G₀W₀ in our tests."], "values": {"filled_shells": {"C 2p": {"electrons_per_atom": 1.9, "centre_eV": -6.16, "lower_mark_eV": -9.5, "upper_mark_eV": -2.1}, "H 1s": {"electrons_per_atom": 0.6, "centre_eV": -5.92, "lower_mark_eV": -9.6, "upper_mark_eV": -1.7}, "O 2p": {"electrons_per_atom": 4.4, "centre_eV": -2.81, "lower_mark_eV": -7.4, "upper_mark_eV": -0.3}, "N 2p": {"electrons_per_atom": 2.7, "centre_eV": -5.85, "lower_mark_eV": -9.8, "upper_mark_eV": -0.7}, "F 2p": {"electrons_per_atom": 5.2, "centre_eV": -5.1, "lower_mark_eV": -8.8, "upper_mark_eV": -3.0}}, "shares_within_0.3_eV_of_the_valence_band_top_percent": {"O 2p": 96, "N 2p": 2, "C 2p": 1, "the rest": 1}, "shares_within_0.3_eV_of_the_conduction_band_bottom_percent": {"O 2p": 52, "N 2p": 38, "C 2p": 6, "H 1s": 1, "the rest": 3}, "shares_of_the_highest_filled_state_percent": {"O 2p": 97, "C 2p": 1, "the rest": 1}, "shares_of_the_lowest_empty_state_percent": {"O 2p": 52, "N 2p": 36, "C 2p": 8, "H 1s": 1, "the rest": 3}}, "structure": {"cell": {"a": 4.889, "b": 19.504, "c": 7.223, "beta": 101.76}, "sites": [["C", "4e", -0.0009, 0.1062, 0.1576], ["C", "4e", 0.0646, 0.0222, 0.4306], ["C", "4e", 0.1202, 0.6523, 0.646], ["C", "4e", 0.1451, 0.5557, 0.2349], ["H", "4e", 0.0846, 0.149, 0.2487], ["H", "4e", 0.1653, 0.0808, 0.1034], ["H", "4e", 0.4507, 0.1705, 0.7497], ["O", "4e", 0.1204, 0.1526, 0.8401], ["O", "4e", 0.1104, 0.7166, 0.9809], ["O", "4e", 0.2147, 0.63, 0.4942], ["O", "4e", 0.4352, 0.2187, 0.4557], ["N", "4e", 0.3386, 0.7047, 0.9455], ["N", "4e", 0.3528, 0.6713, 0.7795], ["F", "4e", 0.2169, 0.0724, 0.5304], ["F", "4e", 0.2353, 0.5178, 0.8507], ["F", "4e", 0.2685, 0.5052, 0.3515], ["F", "4e", 0.3503, 0.5878, 0.1663]], "relaxed_in": "r²SCAN+rVV10", "starting_structure": "a measured one from the Crystallography Open Database"}, "ground_state": {"method": "r²SCAN+rVV10", "program": "our DFT code", "energy_above_hull_meV_per_atom": 409, "magnetic_order": "none"}, "notes_on_the_results": {"notes": ["The remaining notes are on the crystal's structure and ground state.", "Its volume ends 8% smaller than in the measured structure from which it began. The calculation leaves out thermal and zero-point expansion."]}, "run_times": {"this_property": ["Our DFT code, r²SCAN+rVV10 single point with density of states (68 atoms, 72 k-points, 288-point k-mesh for the density of states): 4.2 min on 16 vCPUs (Intel Xeon)."]}}